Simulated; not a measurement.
{"formula": "LaRu4P12", "space_group": "Im-3", "property": "the elastic constants, and the bulk, shear and Young's moduli", "method": {"name": "small strains, starting from the crystal as relaxed in vdW-DF3-opt2", "program": "VASP 6.6.1", "run_in": "vdW-DF3-opt2", "as_run": ["VASP strained the relaxed crystal, in vdW-DF3-opt2."], "in_general": "The cell is strained slightly along each independent direction, its atoms are relaxed, and the elastic constants are read from the stresses, in the ground state's own method and magnetic order. The moduli are Hill's means for a dense polycrystal at 0 K. They say how a perfect crystal gives at first, and nothing of when it yields or breaks. Our DFT code, VASP or ABINIT gives the forces and stresses, and our own scripts fit the constants to them. Outside our DFT code they also relax the atoms, and they correct VASP's stress for its cutoff."}, "notes": ["VASP strained the relaxed crystal, in vdW-DF3-opt2."], "values": {"bulk_modulus_in_GPa": 168, "shear_modulus_in_GPa": 103, "Young's_modulus_in_GPa": 256}, "structure": {"cell": {"a": 8.086}, "sites": [["La", "2a", 0, 0, 0], ["Ru", "8c", 0.25, 0.25, 0.25], ["P", "24g", 0, 0.1445, 0.3576]], "relaxed_in": "vdW-DF3-opt2", "starting_structure": "a calculated one from the Materials Project"}, "notes_on_the_results": {"notes": ["Elastic constants in GPa (atoms relaxed under strains of about 2%): C₁₁ = 303, C₁₂ = 100, C₄₄ = 104.", "A polycrystal, by Hill's mean: bulk modulus 168 GPa, shear modulus 103 GPa, Young's modulus 256 GPa, Poisson's ratio 0.25."]}, "run_times": {"this_calculation": ["The learned potential PET-OMat, finite-difference Hessian to precondition DFT's relaxation, 2 runs (17 atoms): 10 s each on 4 vCPUs (AMD EPYC).", "VASP, vdW-DF3-opt2 relaxation in a fixed cell for the elastic constants, 2 runs (17 atoms, 8×8×8 k-mesh, 3 steps): 13 to 18 min each on 32 vCPUs.", "Together these used 17 vCPU-hours."]}}